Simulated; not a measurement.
{"formula": "NiCoCrO4", "space_group": "P4_122", "property": "effective masses", "method": {"name": "r²SCAN+U without spin–orbit coupling or phonons, as the bare bands' conductivity masses, averaged over each edge's carriers at 300 K", "program": "The DFT code and BoltzTraP2 26.3.1"}, "notes": ["A carrier's mass is the harmonic mean over directions.", "The distance to the next band is the least at one k-point, among the states within 0.1 eV of the edge.", "A density-of-states mass is that of one band with both spins which would hold as many carriers.", "The moments are held in their order, which a real crystal may have lost at 300 K. Another order, even of nearly the same energy, can halve or double a heavy mass.", "These masses can depend strongly on the U, and with the same U two codes differed by a quarter in one of our tests. Real carriers in such a crystal may hop as small polarons, which are left out.", "Coordinates of k are in the reciprocal axes of the conventional cell.", "The remaining notes are on the crystal's structure and ground state.", "In our tests on oxides, the gap in r²SCAN with a U missed measured ones by 0.5 eV on average, and was about as often too wide as too narrow.", "r²SCAN+U can choose the wrong magnetic order, or give one to a crystal that really has none."], "caution": "Some of these results are doubtful; see the notes after them.", "structure": {"cell": {"a": 5.816, "c": 8.346}, "sites": [["Ni", "4a", 0, 0.251, 0], ["Co", "4c", 0.2453, 0.2453, 0.375], ["Cr", "4b", 0.5, 0.249, 0], ["O", "8d", 0.0134, 0.2574, 0.7544], ["O", "8d", 0.2591, 0.4886, 0.9872]], "relaxed_in": "r²SCAN+U (U = 2.4 eV on Ni, 2.3 eV on Co and 1 eV on Cr)", "starting_structure": "a calculated one from the Open Quantum Materials Database"}, "values": {"electron_mass_mₑ": 5.4, "electron_masses_by_direction_mₑ": {"in the ab plane": 4.4, "along c": 9.8}, "electron_density_of_states_mass_mₑ": 4.7, "effective_density_of_conduction_states_at_300_K_per_cm3": 2.5e+20, "conduction_bottom_at": "near k = (0, 0, 0.33)", "distance_to_the_next_conduction_band_of_its_spin_eV": 0.0, "distance_to_the_conduction_bottom_of_the_other_spin_eV": 2.67, "hole_mass_mₑ": 2.4, "hole_masses_by_direction_mₑ": {"in the ab plane": 2.4, "along c": 2.3}, "hole_density_of_states_mass_mₑ": 1.5, "effective_density_of_valence_states_at_300_K_per_cm3": 4.4e+19, "valence_top_at": "Γ", "distance_to_the_next_valence_band_of_its_spin_eV": 0.22, "distance_to_the_valence_top_of_the_other_spin_eV": 1.23}, "ground_state": {"method": "r²SCAN+U", "program": "dft", "energy_above_hull_meV_per_atom": 22, "magnetic_order": "ferrimagnetic"}, "notes_on_the_results": {"notes": ["HSE06 puts the conduction bottom at Z, so the electrons' masses may differ from these.", "The gap of these bands, 0.41 eV, is well under HSE06's, 1.67, but HSE06 can overstate the gaps of such compounds, so either may be the nearer.", "The real crystal may be a metal, without these band edges."], "on_the_method": {"known_error": "We have no test on magnets or on bands as narrow as its electrons', whose masses depend strongly on the functional and the U, and whose real carriers often hop as small polarons."}}, "run_times": {"this_property": ["r²SCAN+U single point with band energies, 6 runs (28 atoms, 288 k-points, spin-polarised): from 52 s (bands at 1 k-point) to 3.6 min (bands at 320 k-points) on 16 vCPUs (AMD EPYC), summing to 12 min.", "BoltzTraP2, band interpolation and Boltzmann transport (28 atoms, 7 bands, 240 irreducible k-points): 5 s on 4 vCPUs (AMD EPYC).", "Together these used 3.2 vCPU-hours."]}}